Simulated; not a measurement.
{"formula": "Ag2ZnSnTe4", "space_group": "I-4", "property": "point defect", "of": {"defect": "Al on Zn's site"}, "method": {"name": "HSE06 supercell at one k-point, with the atoms held where r²SCAN+rVV10 left them after a search in PBEsol, and corrected for its size", "program": "VASP 6.6.1, with our DFT code for the band gap and the permittivities, and pydefect 0.10.1 for the correction"}, "notes": ["Only the nearest neighbours are listed, so longer bonds may be left out.", "A shallow level's depth isn't the hybrid's own, since the model takes its mass and permittivity from the study in r²SCAN.", "The remaining notes are on the crystal's structure and ground state.", "The ground state's two gaps alone don't show whether spin–orbit coupling has inverted the bands.", "r²SCAN+rVV10 puts Cu's and Ag's filled d levels too high, so such a compound's gap is typically 0.6 to 1.1 eV too narrow, and can close.", "With spin–orbit coupling a gap in r²SCAN+rVV10 is usually too narrow, unless the bands are inverted, so it needn't be nearer the real one than the gap without."], "caution": "Some of these results are doubtful; see the notes after them.", "structure": {"cell": {"a": 6.388, "c": 12.38}, "sites": [["Ag", "2a", 0, 0, 0], ["Ag", "2c", 0, 0.5, 0.25], ["Zn", "2b", 0, 0, 0.5], ["Sn", "2d", 0, 0.5, 0.75], ["Te", "8g", 0.241, 0.2419, 0.3806]], "relaxed_in": "r²SCAN+rVV10", "starting_structure": "a calculated one, made by putting other elements into a structure from the Materials Project or the Crystallography Open Database and relaxing it with the learned potential PET-OMat"}, "values": {"host_band_gap_eV": 0.88, "stable_charges": [1, 0], "transition_levels": [{"charges": "+1/0", "above_valence_band_eV": 0.87, "below_conduction_band_eV": 0.01, "kind": "shallow donor"}]}, "ground_state": {"method": "r²SCAN+rVV10", "program": "our DFT code", "energy_above_hull_meV_per_atom": 18, "magnetic_order": "none"}, "notes_on_the_results": {"notes": ["Charges from +1 to −1 were calculated, in a supercell of 48 atoms whose images lie 11.8 Å apart. There, at one mean-value k-point, away from Γ, VASP relaxed ten defect structures with PBEsol, and then, with r²SCAN+rVV10, the best at each charge that the defect held. A relaxation stops, often at its first step in the second functional, once it is predicted to gain under 4 meV more in the first or 8 meV in the second, and that gain is counted. One that runs out of steps may have up to 50 meV left. The size correction (after Kumagai and Oba) uses a static permittivity of 11.2 to 11.9 by axis, from our DFT code's perturbation theory with r²SCAN. That functional gives this crystal a direct gap of only 0.45 eV, so the permittivity is a rough one, from a coarse k-mesh that avoids the points of high symmetry.", "VASP then ran HSE06 on two of the defect's structures and on the perfect cell, with the atoms held. Those are the states that were stable in r²SCAN or might become so, and the hybrid hasn't tested any other charge. The valence-band top is the perfect cell's highest level, moved by r²SCAN's step from its k-point to the true top, and the gap of 0.9 eV is HSE06's by our DFT code. These values leave out spin–orbit coupling, which narrows the ground state's gap by 0.18 eV.", "As the Fermi level rises through the gap, the defect's charge goes from +1 to 0. (+1/0) is shallow: no deeper state of its electron was found, and a hydrogen-like model with a calculated band mass of 0.1 free-electron masses binds it by roughly 0.01 eV. No negative state was found to be stable in the gap.", "Counting from the valence-band top, the study from r²SCAN+rVV10's energies, in the same gap, has (+1/0) shallow, about 0.01 eV from the conduction-band bottom by a hydrogen-like model.", "At a charge of +1, it has 4 Te at 2.65 Å, where Zn had 4 Te at 2.63 Å.", "In HSE06 some of the charge is in a band at a charge of 0, so that state is left out.", "At a charge of −1 the extra electrons spread widely from each of the search's usual starting structures that settled in PBEsol, whose conduction band lies too low. So four distorted starting structures were relaxed again at a k-point where that band lies 0.20 eV higher. None gave a settled structure with those electrons localised in the gap. A DX centre isn't ruled out.", "These further numbers aren't settled. A state at a charge of 0 isn't counted, since some of the charge is in a band. If it is counted, then by HSE06's own states, at +1 and 0, (+1/0) lies 0.24 eV inside the conduction band. The energy of so spread an electron depends on the cell. At its one k-point, the perfect crystal's lowest empty level lies 0.50 eV above the conduction-band bottom, and the electron gains up to 0.09 eV by exchange with itself."], "on_the_method": {"known_error": "Twenty donors' levels were 0.13 eV from measured ones on average, but the eight deeper than 0.1 eV were 0.3 off and the worst 1.2."}}, "run_times": {"this_property": ["Our DFT code, r²SCAN single point, 2 runs (8 atoms): 10 s (36 k-points) and 22 s (144 k-points) on 4 vCPUs.", "Our DFT code, r²SCAN single point with band energies, 2 runs (8 atoms, 5×5×5 k-mesh): 15 s (bands at 3 k-points) and 41 s (bands at 80 k-points) on 4 vCPUs.", "Our DFT code, HSE06 single point with band energies (8 atoms, 75 k-points, bands at 1 k-point): 80 s on 16 vCPUs (AMD EPYC).", "Our DFT code, HSE06 single point (8 atoms, 75 k-points): 65 s on 16 vCPUs (AMD EPYC).", "Our DFT code, r²SCAN single point with band energies (8 atoms, 75 k-points, bands at 4 k-points): 7 s on 4 vCPUs (Intel Xeon 6975P-C).", "Our DFT code, r²SCAN DFPT permittivity and Born charges with their ground state (8 atoms, 32 k-points): 1.8 min on 16 vCPUs (AMD EPYC).", "Our DFT code, r²SCAN DFPT Γ-point phonons with their ground state (8 atoms, 32 k-points): 62 min on 4 vCPUs (Intel Xeon Platinum 8488C).", "pydefect, finite-size charge corrections, 10 runs: 2 to 4 s each on 4 vCPUs (AMD EPYC), summing to 27 s.", "Its runs, timed or not, include those on the perfect crystal, and the semilocal search for the defect's structures."]}}